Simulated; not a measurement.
{"formula": "AlN", "crystal": "AlN", "space_group": "P6_3mc", "property": "how much a point defect lowers the lattice thermal conductivity", "of": {"defect": "K on Al's site", "site": "2b (0.3333, 0.6667, 0.0017)", "charge": -2, "unpaired_electrons": 0, "guest's_distance_from_that_site_in_r²SCAN_Å": 0.17, "masses_amu": {"K": 39.1, "Al": 27.0}, "1e20_per_cm3_as_percent_of_the_atoms": 0.1}, "series": ["Defects on Al's site in AlN, at a charge of −2, as scatterers of heat", "K on Al's site in AlN, at each charge, as a scatterer of heat", "K on Al's site in different crystals, at a charge of −2, as a scatterer of heat"], "method": {"programs": "VASP 6.6.1 for the forces, phono3py 4.13 for three-phonon scattering and the Boltzmann equation, FourPhonon 1.3 for four-phonon scattering, and our own scripts for the sum over the three lowest branches, isotope scattering (by Tamura's formula), relaxations, force constants and T-matrix", "steps": ["The defect's spin and starting structure were taken from a separate search of ours in VASP, among several structures. By that search's energies in r²SCAN, set against HSE06's band edges, this is its stable charge for Fermi levels from 2.56 to 5.6 eV above the valence-band top, in a gap of 5.6 eV.", "It was relaxed in r²SCAN in supercells of 72 and 192 sites, and from r²SCAN's structure in HSE06 and in PBEsol in 72, each at that method's own lattice constants, in a uniform background charge. Since one k-point can distort a defect in the small supercell, r²SCAN relaxed it there with 3 symmetric ones, and the force that one alone then leaves was taken out of the other two methods' relaxations. Its distances and stretching constants are given for the large supercell in r²SCAN, and for the small one in the other two.", "In each of those, force constants were calculated for the guest and its first neighbours, and for any far-moved or spin-bearing atoms and their neighbours, by moves of ±0.02 Å, with symmetry used for equivalent atoms. In r²SCAN's small supercell that was done for the nearest 19 atoms, out to about the second neighbours, and every method takes the outer ones' part from there. HSE06 and PBEsol take the change from the small supercell to the large one from r²SCAN. Further out, to about 9 Å, the change in the force constants comes from the defect's strain and the pure crystal's third-order constants.", "Each phonon's rate of scattering is the T-matrix's, which holds to all orders for one defect in an endless crystal (after Mingo and others, 2010). It's averaged over the defect's orientations, multiplied by the concentration, and added to the phonon's other rates. A rate that is given for a frequency is a weighted mean over the phonons within about 12% of it, each scaled to it as the fourth power (or within about 20% and as the square, for the pure crystal's). So near a sharp resonance it can be far from the rate at that very frequency. Mass and bonds interfere, so their separate parts don't add up to the whole. A resonance here is a frequency at which one scattering channel's phase shift rises through an odd multiple of π/2, where that channel scatters as strongly as it can. It may be sharp or very broad, and is counted only if the shift goes on by at least 0.1π before it falls back. The shifts are found with the crystal's spectrum smoothed over about 0.2% of its highest frequency, so a resonance that needs a sharper feature of that spectrum, such as a flat band's edge, isn't counted. In 200 tests on coarser grids of frequencies and wavevectors, 96% gave the same result within 3%. In the others the lowest resonance moved by up to 60%, or was found on only one grid.", "The pure crystal was relaxed in each method, at 0 K and with no thermal expansion. HSE06's was relaxed in r²SCAN with the hybrid's change in the forces and stress added, as found in a supercell of 72 atoms.", "Its harmonic force constants come from moving each atom by ±0.02 Å, in r²SCAN in a supercell of 192 atoms. HSE06's and PBEsol's are those, plus the method's own difference from r²SCAN in 72 atoms. Each supercell has one k-point, away from Γ, and a cutoff of 420 eV. The dipoles' long-range part has VASP's Born charges in PBEsol, and the electronic permittivity in r²SCAN from our DFT code. It's multiplied by 1.01 in HSE06 and 0.92 in PBEsol, as fitted to their distant force constants.", "Its third- and fourth-order constants were fitted to the forces in small, randomly shaken supercells, in r²SCAN and in PBEsol. HSE06 has no fit of its own. It takes r²SCAN's, with the third order multiplied by 0.99, the ratio of the two methods' cubic forces in one shaken supercell.", "The conductivity is the lattice's alone, with three-phonon, four-phonon and natural isotope scattering, and is a mean over directions unless one is named. Relaxation times were summed over a mesh of 10,625 wavevectors, except in the three lowest branches, which our own script summed over 6,000 distinct ones that crowd towards Γ. There the three- and four-phonon rates are interpolated, with the three-phonon ones near Γ calculated on meshes two and four times as fine. For longer waves than were calculated, both are taken to fall as the square of the frequency. What the full solution of the Boltzmann equation adds to the relaxation times' result was taken from a mesh of 2,025 wavevectors, and the tunnelling between branches was added."], "known_error": "This method missed our pass mark against measurements at 300 K. For 11 impurities that give few free carriers, r²SCAN's added thermal resistivity is typically off by a factor of 1.6, either way, where the mark was 1.5. The worst three are off by 2.5 to 3, and the conductivity itself typically by 22%. Of 21 pairs of their samples that differ clearly, 15 are in the right order. A twelfth impurity gave no result. It's much worse for dopants that give free carriers. For five in Si, 3C-SiC and GaN, the measured added resistivity is typically four times r²SCAN's, and can be far more, probably because the carriers' own scattering is left out. So these values aren't those of a crystal with that many free carriers. The change in the force constants is cut off beyond the nearest atoms, in every method alike. Against r²SCAN's own forces for a frozen sound wave, on ten dopants, that put the bonds' part of the scattering off by about 10% in the middle of the acoustic band, and by a typical factor of 1.5 (2.7 at worst) at the lowest frequencies tested, either way. Against published calculations of 12 defects, r²SCAN's added resistivity is within 40% for nine. For three shallow dopants it's about two to four times smaller than theirs, which we haven't explained."}, "results": {"r²SCAN": {"mean_conductivity_at_300_K_without_free_carriers_W_per_m_K": {"pure": 339, "1e17 per cm³": 337, "1e18 per cm³": 322, "1e19 per cm³": 252, "1e20 per cm³": 117, "1e21 per cm³": 35.4}, "defects_per_cm3_that_lower_it_by": {"a tenth": 2.4e+18, "half": 4.1e+19}, "with_1e20_defects_per_cm3": {"fall_at_300_K_percent": 66, "added_thermal_resistivity_at_300_K_m_K_per_kW": 5.6, "conductivity_at_300_K_with_part_of_the_scattering_W_per_m_K": {"the change of mass alone": 296, "the change of the bonds alone": 123}, "other_conductivities_W_per_m_K": {"across c, at 300 K": {"pure": 347, "with_defects": 116}, "along c, at 300 K": {"pure": 324, "with_defects": 117}, "at 200 K": {"pure": 724, "with_defects": 159}, "at 400 K": {"pure": 219, "with_defects": 94.7}, "at 600 K": {"pure": 129, "with_defects": 70.0}, "with boundaries that limit free paths to 20 nm, at 300 K": {"pure": 36.8, "with_defects": 26.0}, "with boundaries that limit free paths to 100 nm, at 300 K": {"pure": 103, "with_defects": 49.6}, "with boundaries that limit free paths to 1000 nm, at 300 K": {"pure": 227, "with_defects": 74.9}}, "below_which_half_of_the_heat_is_carried_by_relaxation_times_at_300_K": {"frequency_THz": {"pure": 5.4}, "free_path_nm": {"pure": 280}}, "mean_scattering_rates_of_phonons_at_300_K_per_ns": {"2 THz": {"by_the_defects": 2.1, "by_their_mass_alone": 0.024, "by_their_bonds_alone": 1.8, "in_the_pure_crystal": 3.2}, "3 THz": {"by_the_defects": 31, "by_their_mass_alone": 0.13, "by_their_bonds_alone": 17, "in_the_pure_crystal": 7.0}, "4 THz": {"by_the_defects": 410, "by_their_mass_alone": 0.49, "by_their_bonds_alone": 220, "in_the_pure_crystal": 13}, "6 THz": {"by_the_defects": 130, "by_their_mass_alone": 4.7, "by_their_bonds_alone": 170, "in_the_pure_crystal": 32}, "8 THz": {"by_the_defects": 130, "by_their_mass_alone": 20, "by_their_bonds_alone": 130, "in_the_pure_crystal": 63}, "12 THz": {"by_the_defects": 140, "by_their_mass_alone": 17, "by_their_bonds_alone": 120, "in_the_pure_crystal": 150}}}, "lowest_resonance": {"frequency_THz": 4.0}, "the_guest's_neighbours": [{"to": "3 N", "distance_Å": 2.35, "stretching_constant_eV_per_Å2": 6.8}, {"to": "1 N", "distance_Å": 2.41, "stretching_constant_eV_per_Å2": 5.6}], "Al's_neighbours_in_the_pure_crystal": [{"to": "3 N", "distance_Å": 1.89, "stretching_constant_eV_per_Å2": 9.0}, {"to": "1 N", "distance_Å": 1.9, "stretching_constant_eV_per_Å2": 8.2}], "principal_stiffnesses_against_moving_that_atom_alone_eV_per_Å2": {"K": [11.5, 11.5, 12.1], "Al in the pure crystal": [20.8, 23.0, 23.0]}}, "HSE06": {"mean_conductivity_at_300_K_without_free_carriers_W_per_m_K": {"pure": 334, "1e17 per cm³": 332, "1e18 per cm³": 318, "1e19 per cm³": 249, "1e20 per cm³": 117, "1e21 per cm³": 35.5}, "defects_per_cm3_that_lower_it_by": {"a tenth": 2.5e+18, "half": 4.2e+19}, "with_1e20_defects_per_cm3": {"fall_at_300_K_percent": 65, "added_thermal_resistivity_at_300_K_m_K_per_kW": 5.6, "conductivity_at_300_K_with_part_of_the_scattering_W_per_m_K": {"the change of mass alone": 293, "the change of the bonds alone": 123}, "other_conductivities_W_per_m_K": {"across c, at 300 K": {"pure": 342, "with_defects": 116}, "along c, at 300 K": {"pure": 320, "with_defects": 118}, "at 200 K": {"pure": 712, "with_defects": 158}, "at 400 K": {"pure": 216, "with_defects": 94.5}, "at 600 K": {"pure": 127, "with_defects": 69.8}, "with boundaries that limit free paths to 20 nm, at 300 K": {"pure": 36.8, "with_defects": 26.1}, "with boundaries that limit free paths to 100 nm, at 300 K": {"pure": 102, "with_defects": 49.6}, "with boundaries that limit free paths to 1000 nm, at 300 K": {"pure": 224, "with_defects": 74.8}}, "below_which_half_of_the_heat_is_carried_by_relaxation_times_at_300_K": {"frequency_THz": {"pure": 5.3}, "free_path_nm": {"pure": 280}}, "mean_scattering_rates_of_phonons_at_300_K_per_ns": {"2 THz": {"by_the_defects": 2.1, "by_their_mass_alone": 0.025, "by_their_bonds_alone": 1.8, "in_the_pure_crystal": 3.3}, "3 THz": {"by_the_defects": 33, "by_their_mass_alone": 0.14, "by_their_bonds_alone": 17, "in_the_pure_crystal": 7.1}, "4 THz": {"by_the_defects": 420, "by_their_mass_alone": 0.51, "by_their_bonds_alone": 230, "in_the_pure_crystal": 14}, "6 THz": {"by_the_defects": 120, "by_their_mass_alone": 4.9, "by_their_bonds_alone": 160, "in_the_pure_crystal": 32}, "8 THz": {"by_the_defects": 130, "by_their_mass_alone": 20, "by_their_bonds_alone": 130, "in_the_pure_crystal": 65}, "12 THz": {"by_the_defects": 140, "by_their_mass_alone": 17, "by_their_bonds_alone": 120, "in_the_pure_crystal": 150}}}, "lowest_resonance": {"frequency_THz": 3.9}, "the_guest's_neighbours": [{"to": "3 N"}, {"to": "1 N"}], "Al's_neighbours_in_the_pure_crystal": [{"to": "3 N", "distance_Å": 1.89, "stretching_constant_eV_per_Å2": 8.8}, {"to": "1 N", "distance_Å": 1.9, "stretching_constant_eV_per_Å2": 7.9}], "principal_stiffnesses_against_moving_that_atom_alone_eV_per_Å2": {"K": [11.4, 11.4, 11.7], "Al in the pure crystal": [20.6, 22.8, 22.8]}}, "PBEsol": {"mean_conductivity_at_300_K_without_free_carriers_W_per_m_K": {"pure": 308, "1e17 per cm³": 306, "1e18 per cm³": 293, "1e19 per cm³": 229, "1e20 per cm³": 106, "1e21 per cm³": 31.9}, "defects_per_cm3_that_lower_it_by": {"a tenth": 2.4e+18, "half": 4.1e+19}, "with_1e20_defects_per_cm3": {"fall_at_300_K_percent": 66, "added_thermal_resistivity_at_300_K_m_K_per_kW": 6.2, "conductivity_at_300_K_with_part_of_the_scattering_W_per_m_K": {"the change of mass alone": 270, "the change of the bonds alone": 112}, "other_conductivities_W_per_m_K": {"across c, at 300 K": {"pure": 314, "with_defects": 105}, "along c, at 300 K": {"pure": 297, "with_defects": 109}, "at 200 K": {"pure": 644, "with_defects": 141}, "at 400 K": {"pure": 201, "with_defects": 86.6}, "at 600 K": {"pure": 118, "with_defects": 64.3}, "with boundaries that limit free paths to 20 nm, at 300 K": {"pure": 35.5, "with_defects": 25.3}, "with boundaries that limit free paths to 100 nm, at 300 K": {"pure": 97.6, "with_defects": 47.7}, "with boundaries that limit free paths to 1000 nm, at 300 K": {"pure": 211, "with_defects": 70.9}}, "below_which_half_of_the_heat_is_carried_by_relaxation_times_at_300_K": {"frequency_THz": {"pure": 5.2}, "free_path_nm": {"pure": 260}}, "mean_scattering_rates_of_phonons_at_300_K_per_ns": {"2 THz": {"by_the_defects": 2.8, "by_their_mass_alone": 0.028, "by_their_bonds_alone": 2.3, "in_the_pure_crystal": 3.7}, "3 THz": {"by_the_defects": 63, "by_their_mass_alone": 0.16, "by_their_bonds_alone": 28, "in_the_pure_crystal": 7.8}, "4 THz": {"by_the_defects": 350, "by_their_mass_alone": 0.6, "by_their_bonds_alone": 320, "in_the_pure_crystal": 15}, "6 THz": {"by_the_defects": 120, "by_their_mass_alone": 6.8, "by_their_bonds_alone": 140, "in_the_pure_crystal": 36}, "8 THz": {"by_the_defects": 130, "by_their_mass_alone": 17, "by_their_bonds_alone": 130, "in_the_pure_crystal": 70}, "12 THz": {"by_the_defects": 130, "by_their_mass_alone": 15, "by_their_bonds_alone": 110, "in_the_pure_crystal": 180}}}, "lowest_resonance": {"frequency_THz": 3.7}, "the_guest's_neighbours": [{"to": "3 N", "stretching_constant_eV_per_Å2": 7.0}, {"to": "1 N"}], "Al's_neighbours_in_the_pure_crystal": [{"to": "3 N", "distance_Å": 1.89, "stretching_constant_eV_per_Å2": 8.8}, {"to": "1 N", "distance_Å": 1.9, "stretching_constant_eV_per_Å2": 7.9}], "principal_stiffnesses_against_moving_that_atom_alone_eV_per_Å2": {"K": [10.8, 10.8, 11.0], "Al in the pure crystal": [19.6, 21.8, 21.8]}}}, "structure": {"host": {"cell_in_Å": {"r²SCAN": {"a": 3.105, "c": 4.976}, "HSE06": {"a": 3.104, "c": 4.975}, "PBEsol": {"a": 3.113, "c": 4.982}}, "sites_in_r²SCAN": [["Al", "2b", 0.3333, 0.6667, 0.0017], ["N", "2b", 0.3333, 0.6667, 0.3833]], "starting_structure": "a measured one from the Crystallography Open Database"}, "the_guest's_place_in_r²SCAN_as_fractions_of_the_cell": [0.333, 0.667, 0.035], "nearby_atoms_in_r²SCAN_in_Å_from_the_guest_with_x_along_a_and_y_in_the_plane_of_a_and_b": [["K", 0.0, 0.0, 0.0], ["N", 1.88, -1.09, -0.91], ["N", 0.0, 2.17, -0.91], ["N", -1.88, -1.08, -0.91], ["N", 0.0, 0.0, 2.41], ["Al", 1.59, -0.92, 2.43], ["Al", 0.0, 1.84, 2.43], ["Al", -1.59, -0.92, 2.43], ["Al", -1.54, 2.74, -0.19], ["Al", 1.6, -2.7, -0.19], ["Al", 3.14, -0.03, -0.19], ["Al", 1.55, 2.74, -0.19], ["Al", -3.14, -0.03, -0.19], ["Al", -1.6, -2.7, -0.19], ["Al", 1.59, -0.92, -2.67], ["N", 0.0, 0.0, -3.24], ["Al", 0.0, 1.83, -2.67], ["Al", -1.59, -0.92, -2.67]]}, "notes": {"on all the methods": ["These values are for this defect alone, spread at random, with no clusters or precipitates. The higher concentrations may be far more than the crystal can dissolve.", "A charged defect comes with free carriers or with other defects that balance its charge, and their own scattering is left out, as is any heat that carriers conduct. For a shallow dopant, the free carriers can scatter more than the dopant does.", "The charge's pull on the ions is included only within the supercell. In 16 tests in r²SCAN, carrying it on to 11 Å by Coulomb's law typically raised the added resistivity by about 10% (from −4 to +21%), so it's probably a little low here, unless other charges screen that pull. The rates at the lowest frequencies typically rose by half, and at most nearly threefold, while some others fell. In 56 more tests it moved the lowest resonance by over 10% in about a tenth, and at most by a factor of two.", "Spin–orbit coupling is left out.", "In r²SCAN, the added resistivity at 1e20 per cm³ changes by 2.1% without the finest mesh of wavevectors, by relaxation times, and by 0.13% if the second neighbours' own force constants come from the strain alone.", "The pure crystal's own force constants and scattering rates were calculated once beforehand, in 203 core-hours, which the runs below leave out.", "VASP prints its BRMIX warning once in a charged cell's first, rough run, since that starts from neutral atoms' density. That one is harmless."]}, "run_times": ["r²SCAN relaxation in VASP, 2 runs (72 to 192 atoms): 722 to 830 s each on 32 vCPUs (AMD EPYC, Intel Xeon).", "r²SCAN relaxation in VASP (72 atoms): 66 s on 16 vCPUs (AMD EPYC).", "r²SCAN force constants in VASP (72 atoms): 1,248 s on 16 vCPUs (Intel Xeon).", "the change in the force constants, and the supercell's stability, 4 runs: 1 to 2 s each on 4 vCPUs (AMD EPYC, Intel Xeon).", "r²SCAN force constants in VASP, 4 runs (192 atoms): 1,105 to 2,841 s each on 32 vCPUs (AMD EPYC, Intel Xeon).", "the T-matrix, and the Boltzmann equation in phono3py, 3 runs: 207 to 292 s each on 16 vCPUs (AMD EPYC, Intel Xeon).", "the scattering's phase shifts, for any resonances, 3 runs: 62 to 108 s each on 16 vCPUs (AMD EPYC).", "HSE06 relaxation in VASP (72 atoms): 342 s on 16 vCPUs (AMD EPYC).", "HSE06 force constants in VASP, 2 runs (72 atoms): 1,217 to 2,615 s each on 16 vCPUs (AMD EPYC, Intel Xeon).", "PBEsol relaxation in VASP (72 atoms): 81 s on 16 vCPUs (AMD EPYC).", "PBEsol force constants in VASP (72 atoms): 739 s on 16 vCPUs (Intel Xeon)."]}